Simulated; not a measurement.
{"formula": "Zn3In2O6", "space_group": "P1", "property": "refractive index and optical absorption", "method": {"name": "r²SCAN by independent particles, moved to HSE06's gap, without excitons, local fields, phonons or spin–orbit coupling", "program": "dft", "known_error": "In our tests on 54 crystals with direct gaps over 1.2 eV, it missed the refractive index measured below the gap by 3% on average, while Abbe numbers were about a quarter too high, and absorption near the edge was often only half the measured."}, "notes": ["The onsets share the error of HSE06's gap. In our tests on 31 oxides and halides of Zn, Cd, Ga, In, Ge, Sn or Sb, HSE06's gap was nearly always narrower than the measured one, by 0.55 eV on average.", "The remaining notes are on the crystal's structure and ground state.", "The gap of an oxide of Zn, Cd, In or tetravalent Sn in r²SCAN is often half the real one."], "values": {"refractive_index_at_long_wavelengths": 1.97, "electronic_permittivity": 3.88, "refractive_index_at_589_nm": 2.07, "refractive_index_at_589_nm_by_polarisation": {"perpendicular to the ab plane": 2.04, "at 10° from a": 2.08, "at 10° from b": 2.08}, "birefringence_at_long_wavelengths": 0.029, "birefringence_at_589_nm": 0.038, "abbe_number": null, "onset_of_direct_absorption_at_1_per_μm_eV": 2.47, "onset_above_band_gap_eV": 0.05, "onset_of_direct_absorption_at_10_per_μm_eV": 3.62, "direct_absorption_at_589_nm_per_μm": 0, "efficiency_of_an_ideal_solar_cell_0.5_μm_thick_by_direct_absorption_percent": 12.3}, "structure": {"cell": {"a": 5.815, "b": 6.728, "c": 14.292, "alpha": 83.14, "beta": 85.94, "gamma": 89.96}, "sites": [["Zn", "1a", 0, 0, 0], ["Zn", "1a", 0, 0.5074, 0.0097], ["Zn", "1a", 0.2405, 0.366, 0.5783], ["Zn", "1a", 0.2418, 0.8645, 0.5753], ["Zn", "1a", 0.2988, 0.4602, 0.1977], ["Zn", "1a", 0.3011, 0.9633, 0.193], ["Zn", "1a", 0.4368, 0.6508, 0.3995], ["Zn", "1a", 0.4968, 0.758, 0.0076], ["Zn", "1a", 0.7368, 0.6126, 0.5806], ["Zn", "1a", 0.7387, 0.1156, 0.5758], ["Zn", "1a", 0.8066, 0.2059, 0.191], ["Zn", "1a", 0.939, 0.4152, 0.403], ["In", "1a", 0.3698, 0.0584, 0.7871], ["In", "1a", 0.3663, 0.5636, 0.791], ["In", "1a", 0.4384, 0.1762, 0.3792], ["In", "1a", 0.4996, 0.2548, 0.0094], ["In", "1a", 0.797, 0.7023, 0.1963], ["In", "1a", 0.8677, 0.8093, 0.7921], ["In", "1a", 0.8731, 0.3114, 0.788], ["In", "1a", 0.9386, 0.9044, 0.3837], ["O", "1a", 0.0244, 0.0425, 0.8622], ["O", "1a", 0.022, 0.5398, 0.8671], ["O", "1a", 0.2131, 0.8288, 0.7144], ["O", "1a", 0.2191, 0.3304, 0.7166], ["O", "1a", 0.2601, 0.4367, 0.3605], ["O", "1a", 0.291, 0.9052, 0.3694], ["O", "1a", 0.3144, 0.9924, 0.0445], ["O", "1a", 0.3264, 0.5044, 0.041], ["O", "1a", 0.4113, 0.1281, 0.5343], ["O", "1a", 0.415, 0.6226, 0.5405], ["O", "1a", 0.4499, 0.7112, 0.1987], ["O", "1a", 0.4694, 0.205, 0.2143], ["O", "1a", 0.5206, 0.7943, 0.866], ["O", "1a", 0.5248, 0.29, 0.8626], ["O", "1a", 0.714, 0.5799, 0.7184], ["O", "1a", 0.7157, 0.0783, 0.7147], ["O", "1a", 0.7637, 0.6506, 0.3582], ["O", "1a", 0.7893, 0.181, 0.37], ["O", "1a", 0.8251, 0.751, 0.0414], ["O", "1a", 0.8387, 0.2378, 0.0424], ["O", "1a", 0.9129, 0.3756, 0.5431], ["O", "1a", 0.9108, 0.8715, 0.5357], ["O", "1a", 0.9681, 0.9569, 0.2243], ["O", "1a", 0.9742, 0.446, 0.1916]], "relaxed_in": "r²SCAN", "starting_structure": "a calculated one from the Materials Project"}, "ground_state": {"method": "r²SCAN", "program": "dft", "energy_above_hull_meV_per_atom": 42, "magnetic_order": "none"}, "notes_on_the_results": {"notes": ["Every transition is moved up by 1.21 eV, which makes the least direct gap 2.43 eV, as in HSE06. That is also its band gap.", "The transition across r²SCAN's least direct gap, at Γ, is allowed: its Kane energy 2|p|²/m is 1.46 eV, as a mean over polarisations. That is summed over the 2 transitions within about 0.03 eV of the lowest.", "Some polarisation reaches 1 per μm at 2.45 eV, and at 2.72 eV all of them do, a spread of 0.27 eV. The first polarisation lies at 35° from a and the last perpendicular to the ab plane, 88° apart.", "The mean index rises by 0.1288 from 656 to 486 nm, for an Abbe number of 8.3, which doesn't count, since the crystal absorbs at or near those wavelengths.", "Sunlight (AM1.5G) offers 7.1 mA/cm² above the band gap of 2.43 eV, of which a film 500 nm thick on a mirror, with no reflection at its front, absorbs 6.3. With only the radiative loss of a perfect absorber with that gap, a film's efficiency would be 12.3%."]}, "run_times": {"this_property": ["HSE06 single point with band energies (44 atoms, 24 k-points, bands at 4 k-points): 99 s on 32 vCPUs (AMD EPYC).", "r²SCAN single point with independent-particle optics (44 atoms, 36 k-points, 319 bands, k·p interpolation between the k-points): 1.8 min on 16 vCPUs (AMD EPYC).", "r²SCAN single point with independent-particle optics (44 atoms, 36 k-points, 1 k-point for the optics, 55 empty bands): 83 s on 16 vCPUs (AMD EPYC).", "Together these used 1.7 vCPU-hours."]}}